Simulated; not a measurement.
{"formula": "PrAlO3", "space_group": "R-3c", "property": "the electronic and static permittivities, Born charges and optical vibrations at Γ", "method": {"name": "the dielectric response, starting from the crystal as relaxed in r²SCANh", "program": "our DFT code", "run_in": "r²SCANh", "as_run": ["Our DFT code calculated the response to a field and the vibrations at Γ by perturbation theory in r²SCANh, for the relaxed crystal."], "by_quantity": ["birefringence: r²SCANh, of the electrons alone, at long wavelengths; in size", "refractive index: r²SCANh, of the electrons alone, at long wavelengths"], "in_general": "Perturbation theory gives the electronic permittivity and, except in most magnets, the Born charges. Where it can't take the ground state's functional, another stands in. Harmonic vibrations give the ions' part. Against measurements, r²SCAN's electronic permittivity was typically 5% off (HSE06's 2%), at worst 31% high or 66% low, and the top frequency 3%. Across 120 crystals, r²SCAN's static permittivity was typically 4% off below 20, and 21% above. Our DFT code gives the electrons' response and force constants. A repeat uses VASP. Our own scripts take slopes where runs give only forces or Berry phases, impose symmetry and sum rules, find the modes, and apply Gonze and Lee's formulas.", "caveats": ["Our PAW files hold the 4f electrons of Pr in the core, as those of a trivalent ion, so its 4f moments and levels are left out unless a method treats that shell by name."]}, "notes": ["Our DFT code calculated the response to a field and the vibrations at Γ by perturbation theory in r²SCANh, for the relaxed crystal."], "structure": {"cell": {"a": 5.341, "c": 12.967}, "sites": [["Pr", "6a", 0, 0, 0.25], ["Al", "6b", 0, 0, 0], ["O", "18e", 0.459, 0, 0.25]], "relaxed_in": "r²SCANh", "starting_structure": "a calculated one from the Materials Project"}, "values": {"electronic_permittivity": 4.13, "static_permittivity": 22.8, "refractive_index": 2.032, "birefringence": 0.02, "lowest_optical_vibration_at_Γ_in_cm⁻¹": 59, "highest_vibration_at_Γ_without_the_longitudinal_shift_in_cm⁻¹": 781, "highest_vibration_at_Γ_with_the_longitudinal_shift_in_cm⁻¹": 781}, "notes_on_the_results": {"notes": ["Electronic permittivity ε∞, with the ions held: 4.16 in the plane of a and b and 4.08 along c, with a mean of 4.13. Well below the gap and above the vibrations, the mean gives a refractive index of 2.032, and the birefringence is 0.020, with the lower index for a field along c.", "Born charges in e, as means over directions: Pr +4.25, Al +2.96, O −2.40.", "Static permittivity, with the ions free and the cell held: 20.4 in the plane of a and b and 27.5 along c, with a mean of 22.8. Of the 18.7 that the ions add to the mean, 7.65 comes from the vibration at 201 cm⁻¹ (kinetic energy 52% O, 33% Pr and 15% Al), 6.47 from that at 163 cm⁻¹ (54% O, 34% Pr and 12% Al) and 2.97 from that at 439 cm⁻¹ (64% Al and 36% O). The polar vibrations' mean frequency, weighted by what each adds and taken over inverse squares, is 202 cm⁻¹.", "Optical vibrations at Γ, without the longitudinal shift, run from 59 to 781 cm⁻¹, and number 27. The lowest one's kinetic energy is 90% O, and the highest one's 100% O. With the field that a long polar wave brings, the polar vibrations reach 753 cm⁻¹ at most, so the highest frequency is still the 781 of one that isn't polar."]}, "run_times": {"this_calculation": ["Our DFT code, r²SCANh DFPT Γ-point phonons with their ground state (10 atoms, 108 k-points): 8.7 min on 16 vCPUs (Intel Xeon).", "Our DFT code, r²SCANh single point (10 atoms, 3×3×3 k-mesh): 6 s on 16 vCPUs (AMD EPYC).", "Our DFT code, r²SCANh DFPT permittivity and Born charges with their ground state, 2 runs (10 atoms): 33 s (3×3×3 k-mesh) and 2.4 min (108 k-points) on 16 vCPUs (AMD EPYC).", "Together these used 3.1 vCPU-hours."]}}